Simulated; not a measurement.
{"formula": "ZrAg9", "space_group": "C2/m", "property": "plasma frequency and Fermi velocity", "method": {"name": "r²SCAN", "program": "The DFT code and BoltzTraP2 26.3.1", "known_error": "In our tests on 28 metals, its plasma frequencies missed the measured ones by 13% in the median and were mostly too high, most of all in the magnets Fe and FeSn, at 1.7 and 2.6 times the measured."}, "notes": ["BoltzTraP2 interpolated the bands from 2431 irreducible k-points. The sums over the Fermi surface are at 300 K, without spin–orbit coupling. The plasma frequency is Drude's, unscreened. All electrons are taken to have one mean free path λ, which isn't calculated. Correlations that make electrons heavier are left out."], "structure": {"cell": {"a": 9.219, "b": 4.084, "c": 9.404, "beta": 91.18}, "sites": [["Zr", "2a", 0, 0, 0], ["Ag", "2d", 0, 0.5, 0.5], ["Ag", "4i", 0.0996, 0, 0.3045], ["Ag", "4i", 0.2014, 0, 0.5995], ["Ag", "4i", 0.2989, 0, 0.8987], ["Ag", "4i", 0.401, 0, 0.2045]], "relaxed_in": "r²SCAN", "starting_structure": "a calculated one, made by putting other elements into a structure from the Materials Project or the Crystallography Open Database and relaxing it with the learned potential PET-OMat"}, "values": {"plasma_frequency_eV": 4.19, "rms_fermi_velocity_1e5_m_per_s": 5.52, "resistivity_times_mean_free_path_1e-16_ohm_m2": 17.1, "lowest_plasma_frequency_eV": 3.7, "highest_plasma_frequency_eV": 4.42, "resistivity_times_mean_free_path_along_best_axis_1e-16_ohm_m2": 15.0, "resistivity_times_mean_free_path_along_worst_axis_1e-16_ohm_m2": 20.8}, "ground_state": {"method": "r²SCAN", "program": "dft", "energy_above_hull_meV_per_atom": 33, "magnetic_order": "none"}, "notes_on_the_results": {"notes": ["The plasma frequency is 4.42 eV along b, 4.41 at 3° from [10−1] and 3.70 at 2° from [101], with a root mean square of 4.19. On their own k-mesh, these sums have 0.39 states per eV and atom at the Fermi level.", "The resistivity times λ is 15.0 × 10⁻¹⁶ Ω m² along b, 16.4 at 16° from [10−1] and 20.8 at 17° from [101], with a harmonic mean of 17.1."]}, "run_times": {"this_property": ["r²SCAN single point with band energies, 10 runs (10 atoms, 288 k-points): from 11 s (bands at 124 k-points) to 29 s (bands at 810 k-points) on 16 vCPUs (AMD EPYC), summing to 3.6 min.", "BoltzTraP2, band interpolation and Boltzmann transport, 4 runs (10 atoms, 5 bands): from 6 s (124 irreducible k-points) to 32 s (2,431 irreducible k-points) on 4 vCPUs (AMD EPYC), summing to 52 s.", "Together these used 61 vCPU-minutes."]}}